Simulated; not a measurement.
{"step": "Al(CH3CH(CH2)CH3)2Cl* → Al(CH3CH(CH2)CH3)Cl* + CH3CH(CH2)CH3*", "abbreviations": {"CH3CH(CH2)CH3": "isobutyl, C4H9"}, "face": "IrAl(110)", "about": "Part of a network of reactions for the thermal atomic layer deposition of IrAl on itself. The slab was cut from the crystal at rev-vdW-DF2's lattice (a = 3.006 Å), and is 6.5 Å thick, with its lowest 50% of atoms held and Al and Ir outermost. In rev-vdW-DF2 it had the lowest surface energy, by only 1 to 3%, of 8 endings of 5 low-index faces that aren't polar, each in its smallest cell, at chemical potentials midway between those of the film's equilibria with its two neighbouring solids. In rev-vdW-DF2's tests of this slab with Cl, CO and an adatom, a finer k-mesh than the energies' moved an energy of adsorption by up to 0.04 eV (2.2%), a wider cell (where the site was the same) by 0.02 eV (1.0%), and more held layers by 0.08 eV (4.1%), where the percentages are of those energies' mean size.", "method": "Plane-wave PAW DFT in our DFT code. rev-vdW-DF2 made the structures and vibrations, from starts that learned potentials proposed, and r²SCAN+rVV10, optB88-vdW and RPBE are single points on those structures. optB88-vdW is close kin to rev-vdW-DF2, so their agreement shows little, and RPBE has no dispersion, so it binds large fragments too weakly. A star marks what is adsorbed. Each fragment is alone in its cell on a clean face, where a film that grows is crowded and rough. Energies are electronic, with no zero-point energy unless they say so. The slab is Al56Ir56, with its lowest 56 atoms held, in a cell of 1.79 nm² by 25 Å, with a dipole correction. Its k-mesh is 2×2 shifted for structures and 2×2 shifted for energies, which are extrapolated from a Gaussian smearing of 0.2 eV. Each energy had a search for lower electronic states. rev-vdW-DF2's also tested for a magnet, and the other methods have spin only where it found one. Wavenumbers are with the slab held still, so by the reduced mass the stretch of a bond to one of its atoms is too low, by up to about half where that atom is much the lighter. Reactants and products are each at their lowest found, and apart, from runs that aren't among those timed here. Free molecules and solids were relaxed in rev-vdW-DF2 too, in cells and meshes of their own, and each method has one cutoff for them and the slab. Atoms count as bonded within 1.22 times the sum of their covalent radii plus 0.1 Å, and hollows of different stacking aren't told apart.", "search": "The learned potential PET-MAD began 18 scans and 40 guesses with the bonds half made, and refined the lowest, which it also tried at 24 other places. Another learned potential climbed from 32 copies of the lowest tops. DFT tried 3 of the lowest paths, and a lower one may exist. Moves between sites and conformers are taken to be faster than the step. One calculator jumped between all these structures, which is the likely cause of any warning on its trajectory's energy.", "known_errors": ["Against 15 barriers of small molecules on Ru, Rh, Ir and NiAl, derived from measurements (three are those of functionals that match molecular beams, one of them RPBE), the mean absolute error was 0.41 eV (46% of the mean size) in rev-vdW-DF2, 0.50 (55%) in r²SCAN+rVV10, 0.35 (39%) in optB88-vdW and 0.16 (18%) in RPBE. On average rev-vdW-DF2 put the 7 from the gas 0.56 eV (77%) too low, the 5 splittings on the surface 0.29 eV (31%) too low and the 3 recombinations 0.28 eV (22%) too high. In rev-vdW-DF2, 29 differences between them of over 0.2 eV (0.87 on average) were 58% off, and 86% had the right sign. So rev-vdW-DF2 missed our pass mark (0.2 eV and 25%, with differences under 50% off and 85% right in sign). RPBE met it. Trends between faces are barely tested. No measured case had a halogen, a precursor or a large ligand, or was on Mo or a silicide.", "In all 26 whole reactions that were checked against tabulated enthalpies (of metal halides, carbonyls and RuO₄), all four methods put the way from the gaseous precursor to the film too far uphill, by a mean 1.6 to 1.9 eV a molecule (47% to 57% of the mean size). Their spread doesn't show this error, and how it's shared among the steps is unknown.", "A random 162 steps were searched again on PET-MAD alone, about three times as hard and from another seed. In rev-vdW-DF2 its top was over 0.1 eV lower (about 14% of a typical barrier) in 24, and that much higher in 11. Only 10 of the lower ones were converged saddles that lead to the products, and those were at most 0.5 eV lower.", "As a test of the program alone, VASP made r²SCAN+rVV10 single points on the same structures for 1099 steps of smaller fragments without spin. Its barriers differed from our DFT code's by a mean 0.004 eV (0.6% of their mean size), and by at most 0.03."], "outcome": "The top is a saddle that was converged on DFT's forces, with a negative curvature along its mode. DFT relaxations from its two sides gave the structures before and after it. Those could stop at 0.05 eV/Å, so either may be a shelf and no true minimum.", "top_above_the_reactants_eV": {"r²SCAN+rVV10": 0.59, "RPBE": 0.44}, "top_above_the_free_molecule_eV": {"r²SCAN+rVV10": -2.03, "optB88-vdW": -1.68, "RPBE": 0.22, "signs": "differ, but only by RPBE's"}, "rates": {"about": "By transition-state theory, at kT/h over the highest in free energy of the top and the two sides, with no tunnelling, diffusion or count of equivalent paths. Where two fragments meet, a constant is per site, and is to be multiplied by both coverages. The adsorbate's atoms vibrate harmonically on a rigid slab, with imaginary modes and those under 50 cm⁻¹ raised to that, which understates the entropy of what is loosely bound.", "°C": [200, 300, 400], "forward": {"rev-vdW-DF2_zero_point_change_to_the_top_eV": 0.03, "rev-vdW-DF2_prefactor_over_the_top_at_300_°C_per_s": "6.1e+12", "log10_rate_constant_per_s": {"rev-vdW-DF2": [6.3, 7.5, 8.3], "r²SCAN+rVV10": [6.2, 7.3, 8.2], "optB88-vdW": [6.3, 7.4, 8.2], "RPBE": [7.7, 8.6, 9.3], "range": [1.5, 1.3, 1.1], "range_without_RPBE": [0.1, 0.2, 0.1]}}, "backward": {"rev-vdW-DF2_zero_point_change_to_the_top_eV": -0.07, "rev-vdW-DF2_prefactor_over_the_top_at_300_°C_per_s": "9.0e+11", "log10_rate_constant_per_s": {"rev-vdW-DF2": [3.1, 4.6, 5.7], "r²SCAN+rVV10": [4.0, 5.4, 6.4], "optB88-vdW": [3.2, 4.7, 5.8], "RPBE": [-0.3, 1.9, 3.4], "range": [4.3, 3.5, 3.0], "range_without_RPBE": [0.9, 0.8, 0.7]}}, "from_the_gas": {"about": "Of an ideal gas that is trapped at every collision, and then either leaves or takes this step, on 15 sites a nm².", "collisions_per_site_and_s_at_10_Pa": [6100.0, 5500.0, 5100.0], "log10_chance_per_collision": {"rev-vdW-DF2": [0.0, 0.0, 0.0], "r²SCAN+rVV10": [0.0, 0.0, 0.0], "optB88-vdW": [0.0, 0.0, 0.0], "RPBE": [-8.6, -8.2, -7.8], "range": [8.6, 8.2, 7.8], "range_without_RPBE": [0.0, 0.0, 0.0]}}}, "in_rev-vdW-DF2": {"apart": {"Al(CH3CH(CH2)CH3)2Cl*": "Al to 1 Al and 1 Ir; Cl to 1 Al and 1 Ir", "Al(CH3CH(CH2)CH3)Cl*": "Al to 2 Al and 2 Ir; Cl to 1 Al", "CH3CH(CH2)CH3*": "C to 1 Ir"}, "along_the_path": {"before": {"eV_against_the_top_on_the_structures_mesh": -0.25, "parting_Al1–C2_Å": 2.06, "bonded": "Al to 1 Al and 1 Ir; Cl to 1 Ir"}, "top": {"eV_against_the_top_on_the_structures_mesh": 0.0, "parting_Al1–C2_Å": 2.78, "bonded": "Al to 1 Al and 1 Ir; C to 1 Al; Cl to 1 Ir"}, "after": {"eV_against_the_top_on_the_structures_mesh": -0.73, "parting_Al1–C2_Å": 3.91, "bonded": "Al to 1 Ir; C to 1 Ir; Cl to 1 Ir"}}, "at_the_top": {"bonds_to_the_slab_Å": {"Al1–Ir(s)": [2.38], "Al1–Al(s)": [2.91], "C2–Al(s)": [2.1], "Cl28–Ir(s)": [2.62]}, "own_bonds_Å": {"C2–H4": 1.14, "C2–C5": 1.54, "C5–H6": 1.15, "C5–C7": 1.53, "C5–C11": 1.52, "Al1–C15": 1.97, "C15–C18": 1.54, "C18–C20": 1.53, "C18–C24": 1.53, "Al1–Cl28": 2.27}, "bader_charge_e": 0.05, "bader_charges_e": {"Al1": 2.11, "C2": -0.65, "C5": 0.07, "C7": 0.02, "C11": 0.02, "C15": -0.68, "C18": 0.07, "C20": 0.02, "C24": 0.03, "Cl28": -0.7}, "work_function_eV": {"clean": 5.18, "with_it": 4.72}, "d_band_centre_of_the_bonded_atoms_when_clean_eV": -1.7, "largest_move_of_a_slab_atom_Å": 0.17, "wavenumbers_cm-1": "107i 34 36 49 70 79 86 89 96 127 146 147 170 191 219 238 245 250 275 299 352 358 363 384 403 423 471 525 617 658 801 802 875 893 917 926 938 941 972 990 1034 1043 1115 1134 1138 1153 1169 1177 1220 1255 1302 1308 1321 1344 1345 1363 1364 1382 1419 1423 1425 1436 1438 1442 1447 1449 2341 2478 2786 2819 2889 2909 2918 2928 2930 2938 2963 2979 2988 2990 2992 2997 3001 3007", "structure_Å": "Al1 0.00 0.00 2.12; C2 -2.07 1.86 2.09; H3 -1.35 1.69 2.93; H4 -1.81 2.95 1.86; C5 -3.50 1.87 2.66; H6 -4.22 1.93 1.77; C7 -3.78 3.10 3.51; H8 -3.57 4.03 2.95; H9 -4.83 3.13 3.84; H10 -3.14 3.10 4.41; C11 -3.86 0.58 3.39; H12 -3.75 -0.30 2.75; H13 -3.21 0.44 4.27; H14 -4.90 0.62 3.75; C15 0.98 0.43 3.77; H16 0.30 0.63 4.62; H17 1.50 -0.52 4.01; C18 2.01 1.57 3.63; H19 2.52 1.47 2.65; C20 1.33 2.94 3.65; H21 0.78 3.09 4.59; H22 0.61 3.06 2.82; H23 2.07 3.75 3.55; C24 3.09 1.49 4.71; H25 3.84 2.29 4.59; H26 3.61 0.52 4.68; H27 2.64 1.59 5.72; Cl28 -1.44 -1.73 2.43; Al(s) -1.90 1.03 0.17; Ir(s) 0.58 0.14 -0.19; Ir(s) -1.91 -1.58 -0.15"}}, "notes": ["Whatever has over nine atoms other than H is in a wider cell than the rest. Each energy is taken against its own cell's clean slab.", "No barrier was sought between the gas and its adsorbed state."], "run_times": ["a search for a fragment's poses with the learned potential PET-MAD (140 atoms): 1,085 s on 16 vCPUs (AMD EPYC).", "a search for a step's saddles with the learned potential PET-MAD (140 atoms): 1,950 s on 16 vCPUs (Intel Xeon).", "rev-vdW-DF2 search for a saddle and its ends in our DFT code, with the learned potential PET-MAD choosing the steps, 2 runs (140 atoms): 1,072 to 4,642 s each on 16 vCPUs (Intel Xeon).", "rev-vdW-DF2 relaxation of a slab in our DFT code (112 atoms): 81 s on 16 vCPUs (AMD EPYC).", "rev-vdW-DF2 single point on a slab in our DFT code, with a search for lower electronic states, 3 runs (112 to 140 atoms): 57 to 572 s each on 16 vCPUs (AMD EPYC, Intel Xeon).", "r²SCAN+rVV10 single point on a slab in our DFT code, with a search for lower electronic states, 2 runs (112 to 140 atoms): 175 to 245 s each on 16 vCPUs (AMD EPYC).", "optB88-vdW single point on a slab in our DFT code, with a search for lower electronic states, 2 runs (112 to 140 atoms): 68 to 75 s each on 16 vCPUs (AMD EPYC).", "RPBE single point on a slab in our DFT code, with a search for lower electronic states, 2 runs (112 to 140 atoms): 50 to 153 s each on 16 vCPUs (AMD EPYC, Intel Xeon).", "searches for saddles and their ends with a learned potential, and not DFT (140 atoms): 36 s on one shared H100.", "rev-vdW-DF2 force constants of an adsorbate by finite differences in our DFT code, 5 runs (140 atoms): 948 to 1,905 s each on 16 vCPUs (AMD EPYC, Intel Xeon)."]}